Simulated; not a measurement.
{"formula": "C7H6FNS", "space_group": "P-1", "property": "Bader charges", "method": {"name": "r²SCAN+rVV10, with Bader's analysis of the density", "program": "our DFT code", "known_error": "In our tests on over 100 crystals, our DFT code's and VASP's mean charges of an element differed by 0.01 e in the median, and by about 0.3 e at most, in perchlorates, where our DFT code's match a calculation with all the electrons."}, "notes": ["Sites are numbered by element in the order of the structure's list, and are given only where an element's atoms differ by 0.05 e or more.", "A Bader charge is not an oxidation state: in a salt it's usually smaller, and in an alloy it also counts how the atoms share the space.", "Our own script averages the atoms' charges, and gives any maximum of the density on a bond between two like atoms of a non-metal or metalloid to those atoms.", "The remaining notes are on the crystal's structure and ground state.", "In a crystal of molecules, the gap in r²SCAN+rVV10 was typically 35 to 45% narrower than by G₀W₀ in our tests."], "values": {"mean_charges_e": {"C": 0.11, "H": 0.21, "N": -1.29, "S": -0.06, "F": -0.69}, "charges_of_unlike_sites_e": {"C1": 0.01, "C2": 0.01, "C3": 0.32, "C4": -0.03, "C5": 0.46, "C6": -0.02, "C7": 0.01, "C8": 0.02, "C9": -0.04, "C10": 0.48, "C11": -0.02, "C12": 0.32, "C13": 0.01, "C14": 0.01, "H1": 0.46, "H2": 0.09, "H3": 0.09, "H4": 0.48, "H5": 0.08, "H6": 0.08, "H7": 0.08, "H8": 0.09, "H9": 0.09, "H10": 0.48, "H11": 0.09, "H12": 0.45}, "mean_basin_volumes_Å3": {"C": 10.0, "H": 5.0, "N": 16.1, "S": 29.5, "F": 16.2}}, "structure": {"cell": {"a": 3.832, "b": 10.817, "c": 15.825, "alpha": 94.52, "beta": 96.68, "gamma": 89.35}, "sites": [["C", "2i", 0.0159, 0.1865, 0.2841], ["C", "2i", 0.0388, 0.9502, 0.8457], ["C", "2i", 0.0537, 0.7841, 0.6265], ["C", "2i", 0.093, 0.926, 0.7608], ["C", "2i", 0.1291, 0.1385, 0.1154], ["C", "2i", 0.1836, 0.2733, 0.2419], ["C", "2i", 0.2428, 0.2502, 0.1575], ["C", "2i", 0.2487, 0.452, 0.8493], ["C", "2i", 0.3127, 0.425, 0.7653], ["C", "2i", 0.3531, 0.3672, 0.9083], ["C", "2i", 0.4237, 0.7697, 0.1974], ["C", "2i", 0.4495, 0.7172, 0.3481], ["C", "2i", 0.4756, 0.3134, 0.7408], ["C", "2i", 0.4802, 0.7431, 0.113], ["H", "2i", 0.1257, 0.9671, 0.6074], ["H", "2i", 0.1278, 0.0355, 0.8817], ["H", "2i", 0.1143, 0.5361, 0.8691], ["H", "2i", 0.193, 0.8616, 0.522], ["H", "2i", 0.2324, 0.9944, 0.731], ["H", "2i", 0.2234, 0.4901, 0.7183], ["H", "2i", 0.2727, 0.3592, 0.2771], ["H", "2i", 0.2945, 0.855, 0.2168], ["H", "2i", 0.38, 0.3156, 0.125], ["H", "2i", 0.3594, 0.6401, 0.4568], ["H", "2i", 0.3968, 0.8057, 0.0644], ["H", "2i", 0.4336, 0.5339, 0.3733], ["N", "2i", 0.1266, 0.8777, 0.5827], ["N", "2i", 0.4198, 0.6238, 0.3958], ["S", "2i", 0.0499, 0.637, 0.5826], ["S", "2i", 0.403, 0.865, 0.387], ["F", "2i", 0.1886, 0.1147, 0.0333], ["F", "2i", 0.2859, 0.3925, 0.9895]], "relaxed_in": "r²SCAN+rVV10", "starting_structure": "a measured one from the Crystallography Open Database"}, "ground_state": {"method": "r²SCAN+rVV10", "program": "our DFT code", "energy_above_hull_meV_per_atom": 233, "magnetic_order": "none"}, "notes_on_the_results": {"notes": ["The remaining notes are on the crystal's structure and ground state.", "Its volume ends 8% smaller than in the measured structure from which it began. The calculation leaves out thermal and zero-point expansion."]}, "run_times": {"this_property": ["Our DFT code, r²SCAN+rVV10 single point with Bader charges (64 atoms, 64 k-points): 38 s on 16 vCPUs (AMD EPYC)."]}}